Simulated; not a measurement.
{"material": "amorphous SiO₂/largely crystalline HfO₂ with an oxide layer of 75% Po and 25% Ga", "family": "dipole layers between amorphous silica and largely crystalline hafnia", "design": {"dopant": "Po", "codopant": "Ga", "share": 25}, "added_cations_1e14_per_cm2": {"Ga": 1.81, "Po": 5.44}, "method": "Learned potentials made this structure. NEP89 quenched the two films, and PET-MAD relaxed them, and then, with every mass set to 25 u, melted the middle of the stack at 5000 K, held it at 3200 K for 4.5 ps, cooled it to 1400 K in 9 ps and then to 100 K, and relaxed it. r²SCAN at 500 eV (PAW, Γ point, dipole correction) then relaxed it for up to 12 steps, towards 0.12 eV/Å. Atoms tagged 0 stayed where the potentials put them, and those tagged 2 moved as one body. The undoped stacks' and crystalline oxides' values were calculated beforehand in the DFT code, with the same PAW files. A threshold shift is the vacuum step of a blank, which is the same stack with a layer of HfO₂, less this stack's.", "check_against_measurements": "This method missed its check: for six elements, differences between mean shifts were 0.32 V off, where 0.25 was allowed and predicting no change gives 0.44. That supports a large change's direction, and not its size. The other quantities are unchecked. No measured shift was compared for Ga. No measured shift was compared for Po.", "limits": "There is no silicon channel, gate metal or fixed charge, and the layer was put at the interface by hand. The potentials have no explicit long-range electrostatics. PET-MAD's energies favour large dipoles more than r²SCAN's do, so it probably exaggerates differences between layers. The slab's free faces can set its gap. The melt's height is fixed by an assumed volume for each oxide, which the added thickness mostly repeats.", "note": "This is one small glass. Its step scatters from glass to glass by 0.6 to 1.2 V, depending on the layer, so only the mean of many is a prediction. A state's shares are as the DFT code divides it among the atoms, and another division would give other shares.", "zero_of_the_shifts": "The blank only adds HfO₂ to HfO₂, which should shift nothing, yet its vacuum step lies 0.26 ± 0.05 V from that of the stack with no layer, for an unknown cause. So the zero of these shifts is unsure by about that much, and those from the blank were mostly more negative than the measured ones.", "threshold_shift_of_all_cells_V": {"mean": -0.705, "standard_error": 0.066, "cells": 123, "mean_from_the_stack_with_no_layer": -0.446}, "r2SCAN": {"vacuum_step_hafnia_less_silica_eV": -0.182, "slab_gap_eV": 2.038, "highest_filled_state_shares": {"Si": 0.0, "O": 0.94, "Hf": 0.06, "Ga": 0.0, "Po": 0.0}, "lowest_empty_state_shares": {"Si": 0.01, "O": 0.46, "Hf": 0.03, "Ga": 0.02, "Po": 0.47}, "threshold_shift_V": -0.978, "largest_force_left_eV_per_angstrom": 0.12, "dopants": {"Ga": {"effective_coordination_number": 3.87, "oxygen_bond_angstrom": 1.837, "share_of_its_oxygens_on_Si": 0.5, "share_of_its_oxygens_on_Hf": 0.38}, "Po": {"effective_coordination_number": 3.94, "oxygen_bond_angstrom": 2.114, "share_of_its_oxygens_on_Si": 0.35, "share_of_its_oxygens_on_Hf": 0.57}}, "Si_O_Si_bridges": 41, "oxygens_on_one_Si": 14, "O_O_bonds": 0}, "structure_from_the_learned_potentials": {"cell_angstrom": [10.5, 10.5, 30.0], "elements": "Si Si O O Si O Si O Si Si O O O O O O Si O O Si O O Si O O O O O Si O O O O Si O O Si Si O O Si O Si Si O O Si Si O O O O O O Si O O O O O O O Si O O Si O Si Si O O Si O O O O O O Hf O Hf O O O Hf O O O O O O O Hf O O Hf O O O Hf O Hf Hf Hf Hf O Hf O Hf Hf O Hf O O O O O Hf O O Hf Hf O O Hf Hf O O O O O O O O O Hf Hf O O O Hf O Hf Hf O O Ga Po Po Ga O O O O O Po Po O Po O O O O O O Po O", "tags": "01010000111000011101111001001111111001100001110001010110001110011110111022211112211121111122122211112122122121122121211221212111121112221121111211111111111111111111111", "positions_angstrom": [[4.026, 0.804, 6.278], [9.003, 4.34, 10.666], [7.85, 9.579, 5.432], [8.227, 5.69, 10.114], [6.425, 9.243, 6.19], [7.815, 1.216, 8.646], [9.622, 6.257, 6.107], [5.628, 2.714, 8.926], [4.352, 8.35, 11.788], [2.723, 2.535, 10.75], [1.2, 6.008, 12.027], [0.784, 2.546, 5.587], [5.471, 4.987, 5.638], [0.204, 5.222, 5.407], [9.85, 6.064, 7.726], [3.03, 7.746, 11.066], [7.26, 2.62, 9.127], [1.77, 10.029, 9.738], [6.724, 6.075, 7.699], [7.161, 5.283, 8.972], [10.296, 4.259, 9.7], [3.612, 3.859, 10.404], [0.023, 5.419, 12.994], [9.876, 7.841, 5.76], [8.093, 5.905, 5.598], [4.089, 9.616, 12.822], [2.8, 4.302, 5.526], [1.184, 4.244, 7.6], [6.554, 6.953, 13.13], [7.932, 3.068, 10.583], [1.378, 6.369, 9.428], [2.229, 2.038, 9.308], [7.444, 10.168, 14.879], [4.703, 4.026, 9.218], [5.761, 5.1, 9.806], [3.598, 0.368, 7.812], [8.024, 10.09, 8.556], [1.551, 7.088, 10.887], [10.04, 7.771, 18.387], [4.524, 2.376, 6.122], [1.084, 0.961, 5.89], [5.212, 10.276, 5.806], [9.383, 9.387, 6.002], [7.034, 9.218, 11.214], [9.553, 6.616, 13.525], [1.596, 10.07, 20.31], [1.238, 4.073, 5.988], [2.177, 0.593, 8.6], [4.113, 4.438, 7.779], [9.528, 4.425, 12.171], [6.049, 7.687, 5.791], [4.984, 7.148, 12.668], [2.629, 0.649, 5.41], [8.062, 9.307, 9.957], [5.455, 2.261, 17.453], [6.734, 9.429, 7.792], [9.28, 9.691, 7.607], [1.032, 0.646, 7.478], [7.733, 3.901, 8.251], [1.52, 2.826, 11.773], [0.491, 8.328, 11.128], [10.432, 10.447, 5.309], [4.257, 4.004, 6.222], [7.125, 0.145, 11.909], [6.96, 5.418, 12.75], [0.86, 9.908, 11.079], [7.487, 2.589, 13.579], [0.467, 5.274, 8.62], [3.819, 0.733, 12.874], [7.452, 8.007, 12.233], [3.7, 1.406, 11.398], [6.55, 6.152, 6.105], [5.409, 9.884, 23.879], [7.875, 8.465, 22.536], [2.859, 10.007, 23.992], [2.336, 1.27, 18.404], [5.169, 1.403, 13.51], [7.556, 7.022, 20.491], [0.362, 9.602, 18.838], [10.382, 10.035, 24.035], [9.711, 1.461, 23.682], [1.434, 6.969, 20.117], [0.073, 8.239, 21.942], [7.072, 2.259, 17.098], [9.478, 4.798, 23.55], [10.161, 0.463, 11.362], [7.101, 4.137, 19.688], [5.956, 4.073, 15.01], [3.485, 3.152, 20.141], [10.199, 5.53, 21.697], [2.97, 6.665, 23.92], [7.899, 4.613, 22.366], [7.929, 0.294, 19.094], [0.474, 3.124, 23.829], [8.344, 6.49, 24.01], [6.63, 10.069, 22.309], [1.09, 7.649, 14.911], [0.647, 0.205, 15.23], [5.324, 5.058, 21.847], [1.891, 3.297, 18.872], [5.438, 1.408, 22.074], [6.045, 8.105, 19.448], [4.114, 8.347, 23.431], [1.804, 3.12, 22.303], [9.638, 7.135, 20.298], [2.627, 8.374, 22.016], [1.515, 10.07, 22.386], [9.432, 2.337, 15.289], [4.166, 1.161, 23.683], [0.136, 1.664, 16.588], [8.898, 8.094, 16.013], [9.536, 8.14, 23.587], [0.284, 6.55, 23.891], [5.419, 1.206, 18.706], [2.704, 4.912, 22.076], [0.74, 3.439, 20.528], [5.691, 1.851, 24.691], [5.197, 4.442, 19.781], [6.564, 9.944, 20.328], [8.561, 3.07, 24.391], [6.84, 6.439, 22.493], [9.154, 3.652, 19.823], [7.95, 0.98, 22.961], [0.215, 1.268, 22.081], [4.233, 5.048, 23.585], [7.788, 3.386, 15.627], [3.085, 6.992, 16.53], [1.92, 8.869, 17.706], [4.662, 6.394, 19.373], [3.39, 3.125, 23.754], [9.201, 9.45, 19.988], [4.129, 8.911, 19.135], [8.419, 1.872, 20.13], [5.462, 6.877, 23.867], [2.644, 1.256, 22.162], [1.597, 6.574, 22.322], [8.65, 6.535, 17.378], [5.39, 8.219, 21.731], [5.922, 4.403, 24.371], [10.292, 3.018, 18.208], [6.67, 8.751, 16.047], [2.293, 5.152, 18.17], [2.853, 7.117, 18.721], [6.751, 2.918, 23.452], [9.702, 0.367, 17.828], [1.728, 10.338, 12.445], [6.914, 0.757, 13.572], [0.599, 1.484, 13.115], [2.738, 8.91, 15.792], [3.315, 2.621, 15.399], [5.489, 8.866, 10.74], [6.807, 7.059, 17.681], [2.756, 1.503, 13.943], [9.331, 5.538, 19.028], [0.668, 4.514, 14.146], [3.716, 0.496, 19.764], [5.82, 3.74, 13.072], [6.926, 9.456, 17.939], [1.765, 5.238, 15.875], [4.566, 1.682, 16.235], [4.76, 9.105, 16.032], [4.913, 3.702, 17.908], [6.687, 7.271, 14.674], [1.773, 2.972, 16.467], [3.352, 4.42, 14.953], [9.852, 8.497, 14.295], [8.684, 4.994, 16.205]]}, "structure_after_r2SCAN": {"cell_angstrom": [10.5, 10.5, 30.0], "elements": "Si Si O O Si O Si O Si Si O O O O O O Si O O Si O O Si O O O O O Si O O O O Si O O Si Si O O Si O Si Si O O Si Si O O O O O O Si O O O O O O O Si O O Si O Si Si O O Si O O O O O O Hf O Hf O O O Hf O O O O O O O Hf O O Hf O O O Hf O Hf Hf Hf Hf O Hf O Hf Hf O Hf O O O O O Hf O O Hf Hf O O Hf Hf O O O O O O O O O Hf Hf O O O Hf O Hf Hf O O Ga Po Po Ga O O O O O Po Po O Po O O O O O O Po O", "tags": "01010000111000011101111001001111111001100001110001010110001110011110111022211112211121111122122211112122122121122121211221212111121112221121111211111111111111111111111", "positions_angstrom": [[4.026, 0.804, 6.278], [9.021, 4.316, 10.682], [7.85, 9.579, 5.432], [8.245, 5.669, 10.125], [6.425, 9.243, 6.19], [7.815, 1.216, 8.646], [9.622, 6.257, 6.107], [5.628, 2.714, 8.926], [4.488, 8.209, 11.775], [2.806, 2.479, 10.789], [1.336, 5.867, 12.013], [0.784, 2.546, 5.587], [5.471, 4.987, 5.638], [0.204, 5.222, 5.407], [9.85, 6.064, 7.726], [3.153, 7.614, 11.067], [7.257, 2.618, 9.135], [1.748, 9.99, 9.704], [6.724, 6.075, 7.699], [7.173, 5.284, 8.976], [10.299, 4.253, 9.691], [3.642, 3.831, 10.424], [0.176, 5.255, 12.992], [9.876, 7.841, 5.76], [8.093, 5.905, 5.598], [4.245, 9.497, 12.78], [2.8, 4.302, 5.526], [1.184, 4.244, 7.6], [6.712, 6.824, 13.101], [7.928, 3.058, 10.596], [1.419, 6.337, 9.419], [2.259, 2.006, 9.354], [7.61, 9.992, 14.897], [4.709, 4.028, 9.22], [5.769, 5.104, 9.8], [3.598, 0.368, 7.812], [8.024, 10.09, 8.556], [1.66, 6.982, 10.901], [10.35, 7.471, 18.401], [4.524, 2.376, 6.122], [1.084, 0.961, 5.89], [5.212, 10.276, 5.806], [9.383, 9.387, 6.002], [7.134, 9.104, 11.205], [9.723, 6.46, 13.535], [1.907, 9.75, 20.351], [1.238, 4.073, 5.988], [2.177, 0.593, 8.6], [4.113, 4.438, 7.779], [9.624, 4.319, 12.165], [6.049, 7.687, 5.791], [5.121, 7.04, 12.699], [2.629, 0.649, 5.41], [8.131, 9.282, 9.937], [5.706, 1.987, 17.489], [6.734, 9.429, 7.792], [9.28, 9.691, 7.607], [1.032, 0.646, 7.478], [7.738, 3.898, 8.261], [1.614, 2.69, 11.838], [0.634, 8.229, 11.206], [10.432, 10.447, 5.309], [4.257, 4.004, 6.222], [7.151, 0.012, 11.937], [7.074, 5.284, 12.692], [0.959, 9.817, 11.112], [7.653, 2.411, 13.626], [0.467, 5.274, 8.62], [3.941, 0.609, 12.837], [7.592, 7.884, 12.195], [3.847, 1.376, 11.398], [6.55, 6.152, 6.105], [5.671, 9.554, 23.921], [8.137, 8.135, 22.578], [3.122, 9.677, 24.034], [2.482, 0.937, 18.413], [5.285, 1.274, 13.527], [7.826, 6.721, 20.521], [0.682, 9.312, 18.863], [10.644, 9.705, 24.077], [9.973, 1.131, 23.724], [1.743, 6.642, 20.136], [0.341, 7.904, 21.981], [7.31, 2.055, 17.103], [9.74, 4.468, 23.591], [10.229, 0.287, 11.548], [7.337, 3.796, 19.706], [6.271, 4.003, 15.1], [3.726, 2.779, 20.154], [10.444, 5.224, 21.714], [3.233, 6.335, 23.962], [8.161, 4.283, 22.407], [8.252, -0.045, 19.154], [0.737, 2.794, 23.871], [8.606, 6.16, 24.052], [6.893, 9.739, 22.351], [1.28, 7.426, 14.976], [0.857, -0.041, 15.191], [5.59, 4.713, 21.876], [2.147, 2.993, 18.887], [5.701, 1.078, 22.115], [6.302, 7.803, 19.506], [4.376, 8.017, 23.472], [2.066, 2.79, 22.345], [9.902, 6.839, 20.329], [2.889, 8.044, 22.058], [1.778, 9.74, 22.428], [9.695, 2.093, 15.323], [4.428, 0.831, 23.725], [0.39, 1.381, 16.631], [9.115, 7.88, 16.033], [9.798, 7.81, 23.629], [0.546, 6.22, 23.933], [5.644, 0.908, 18.714], [2.966, 4.582, 22.117], [1.016, 3.134, 20.541], [5.954, 1.521, 24.733], [5.457, 4.117, 19.843], [6.871, 9.625, 20.362], [8.824, 2.74, 24.433], [7.102, 6.109, 22.534], [9.432, 3.374, 19.863], [8.212, 0.65, 23.003], [0.48, 0.954, 22.121], [4.496, 4.718, 23.626], [8.066, 3.18, 15.665], [3.344, 6.661, 16.477], [2.225, 8.56, 17.713], [4.911, 6.07, 19.412], [3.652, 2.795, 23.796], [9.535, 9.132, 20.028], [4.399, 8.619, 19.165], [8.725, 1.58, 20.114], [5.725, 6.547, 23.909], [2.906, 0.926, 22.204], [1.86, 6.244, 22.364], [8.922, 6.287, 17.408], [5.651, 7.896, 21.751], [6.184, 4.073, 24.413], [10.555, 2.747, 18.214], [6.918, 8.534, 16.081], [2.505, 4.855, 18.128], [3.13, 6.791, 18.75], [7.013, 2.588, 23.493], [9.999, 0.052, 17.848], [1.935, 10.282, 12.38], [7.016, 0.587, 13.621], [0.767, 1.334, 13.19], [3.01, 8.586, 15.822], [3.582, 2.335, 15.414], [5.612, 8.695, 10.707], [7.08, 6.802, 17.704], [2.907, 1.322, 13.962], [9.545, 5.253, 19.049], [0.858, 4.348, 14.125], [3.936, 0.209, 19.766], [6.016, 3.623, 13.2], [7.212, 9.203, 17.96], [2.038, 4.934, 15.869], [4.836, 1.408, 16.247], [4.992, 8.836, 16.129], [5.106, 3.406, 17.948], [6.899, 7.105, 14.646], [2.028, 2.698, 16.457], [3.599, 4.118, 14.9], [10.086, 8.284, 14.346], [9.031, 4.765, 16.21]]}, "run_times": ["melt and quench of 2 cells with the learned potential PET-MAD, 64 runs (167 atoms): 2,151 to 11,276 s each on 4 vCPUs (AMD EPYC, Intel Xeon).", "r²SCAN relaxation, 127 runs (167 atoms): 520 to 3,984 s each on 16 vCPUs (AMD EPYC, Intel Xeon).", "HSE06 single point, 4 runs (167 atoms): 663 to 1,108 s each on 16 vCPUs (AMD EPYC, Intel Xeon)."]}